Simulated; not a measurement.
{"material": "amorphous Si₆₁Sr₂₁Al₁₈ oxynitride with 50% N", "family": "silicate glasses and oxynitrides", "design": {"base": "Si", "second": "Sr", "second_percent": 21, "third": "Al", "third_percent": 18, "fourth": null, "fourth_percent": 0, "nitrogen": 50}, "nominal_atomic_percent": {"Al": 7.63, "N": 28.81, "O": 28.81, "Si": 25.85, "Sr": 8.9}, "method": "One cell of this glass, which learned potentials quenched from the melt and DFT then relaxed. One cell's values scatter about the glass's. Springs kept the hot anions from pairing. So fast a quench leaves more disorder than a real glass has, and the composition may really crystallise or unmix. VASP then calculated the cells in r²SCAN+rVV10 at one k-point, without spin. A cell counts as relaxed if no force is over 0.15 eV/Å. A learned potential proposes how the ions follow a strain or a field, and directions in which it slides are pinned. That can leave one cell's modulus a fifth too high. The moduli are Voigt's averages, an upper bound. Neighbours are counted within 1.32 times the cation's usual distance to its three nearest anions, and their means are over the cations. The mean bond length averages each kind of bond's median. The formation energy is from the elements' crystals and molecules, whose runs had their own cutoff and k-meshes, with no correction. The electrons' responses are plain r²SCAN's. The spectrum is of independent electrons on a finer mesh, with the empty bands raised by HSE06's shift. Tauc's line is fitted where α is 30,000 to 200,000 per cm, and no gap is given where it ends well below the cells' lowest transitions. The index is at 633 nm, from ε∞ in a finite field, with that spectrum's dispersion.", "check_against_measurements": {"summary": "Against measurements on dense films and bulk glasses of oxides and oxynitrides, this method's mean error, and its root-mean-square error in a change, were: density 1% low and 5% (45 cases); Young's modulus 18% low and 21% (29 cases); index 1% high and 3% (34 cases); dielectric constant κ 3% low and 37% (76 cases); Tauc gap 13% low and 23% (31 cases, and 1 with no value). Over amorphous materials of all sorts, they were 1% high and 2% for 50 bond lengths, and 1% high and 13% for 53 coordination numbers. No formation energy or thermal conductivity was compared.", "properties": {"density": {"bar": "met", "least_change_taken_as_resolved": "12%"}, "Young's modulus": {"bar": "missed, with an error in a change of 21% (23% among films), against a bar of 11% and 64% for predicting no change", "least_change_taken_as_resolved": "26%"}, "refractive index": {"bar": "missed, with an error in a change of 4.1% among films, against a bar of 3.5% and 19% for predicting no change", "least_change_taken_as_resolved": "7%"}, "dielectric constant κ": {"bar": "missed, with an error in a change of 37% (45% among films), against a bar of 15% and 90% for predicting no change", "least_change_taken_as_resolved": "45%"}, "Tauc gap": {"bar": "missed, with an error in a change of 23%, against a bar of 9% and 39% for predicting no change", "least_change_taken_as_resolved": "26%"}, "mean bond length": {"bar": "missed, with an error in a change of 2.7% among films, against a bar of 2% and 22% for predicting no change", "least_change_taken_as_resolved": "4%"}, "mean coordination number": {"bar": "missed, with an error in a change of 13% (15% among films), against a bar of 10% and 69% for predicting no change", "least_change_taken_as_resolved": "17%"}}}, "atoms_in_the_cell": {"Al": 8, "N": 30, "O": 30, "Si": 27, "Sr": 9}, "density_g_per_cm3": 3.216, "youngs_modulus_gpa": 112.859, "mean_coordination": 4.545, "mean_bond_length_angstrom": 2.01, "formation_energy_ev_per_atom": -2.114, "bulk_modulus_gpa": 85.082, "shear_modulus_gpa": 44.123, "failures": [], "structure_from_the_learned_potential": {"cubic_cell_side_angstrom": 11.124, "positions_angstrom": {"Al": [[4.475, 6.323, 7.562], [5.641, 9.529, 3.46], [2.287, 6.749, 5.258], [2.058, 5.892, 1.926], [4.579, 4.423, 9.306], [10.864, 8.421, 1.012], [2.526, 8.904, 2.784], [7.825, 4.908, 9.423]], "N": [[1.597, 5.287, 6.279], [4.252, 8.486, 10.532], [7.192, 3.468, 1.388], [2.762, 9.964, 4.344], [2.481, 1.619, 3.612], [0.534, 8.976, 10.639], [3.611, 7.364, 6.342], [5.688, 9.261, 5.297], [9.306, 4.547, 5.297], [10.662, 8.584, 8.135], [4.683, 8.443, 2.279], [5.385, 10.579, 0.247], [3.541, 4.025, 4.754], [9.671, 4.336, 2.399], [8.634, 0.356, 4.462], [0.644, 8.565, 2.549], [6.637, 0.415, 6.582], [10.485, 6.578, 0.805], [5.238, 0.21, 3.796], [2.743, 10.831, 10.144], [9.221, 4.306, 10.66], [4.271, 4.49, 7.469], [0.603, 3.488, 4.432], [10.705, 3.422, 7.372], [0.121, 0.131, 8.952], [10.646, 6.241, 3.639], [0.933, 8.047, 5.268], [2.229, 4.064, 2.112], [9.51, 10.618, 6.681], [2.846, 6.861, 3.31]], "O": [[3.734, 3.824, 10.722], [6.056, 6.981, 6.902], [8.302, 6.919, 2.35], [6.769, 8.184, 0.515], [1.235, 10.32, 6.786], [2.828, 10.309, 1.746], [5.075, 10.39, 8.592], [7.261, 9.412, 2.744], [4.04, 0.582, 5.876], [4.233, 6.207, 9.351], [2.583, 6.528, 0.396], [9.175, 9.068, 0.944], [5.408, 6.917, 4.347], [5.271, 5.669, 2.084], [9.575, 8.65, 4.451], [11.081, 6.335, 9.443], [5.164, 1.83, 8.474], [2.131, 7.608, 9.059], [6.518, 4.197, 3.92], [8.395, 2.219, 6.645], [3.149, 1.741, 0.774], [6.262, 4.286, 9.678], [9.349, 1.939, 1.006], [2.118, 2.889, 6.727], [4.78, 3.153, 1.971], [7.447, 0.524, 9.199], [0.886, 0.396, 0.487], [8.26, 4.557, 7.747], [8.515, 6.557, 9.757], [0.122, 10.573, 4.542]], "Si": [[4.337, 10.134, 10.066], [2.36, 3.305, 3.769], [0.947, 10.564, 10.225], [9.876, 5.899, 10.491], [3.391, 3.318, 1.111], [8.308, 0.67, 6.12], [9.738, 6.03, 2.191], [4.546, 6.837, 2.959], [9.685, 10.242, 4.951], [0.758, 3.704, 6.229], [8.84, 3.494, 1.096], [3.042, 4.275, 6.331], [5.47, 10.911, 5.505], [3.474, 0.428, 4.186], [10.899, 10.193, 7.672], [10.382, 4.496, 4.012], [9.189, 3.675, 6.721], [11.039, 7.896, 3.921], [6.031, 4.171, 2.39], [0.539, 7.913, 9.314], [7.907, 8.389, 1.681], [5.122, 7.776, 5.771], [2.559, 0.279, 0.663], [6.132, 0.56, 8.255], [3.226, 7.199, 10.205], [5.271, 8.922, 0.717], [1.396, 9.704, 5.27]], "Sr": [[7.638, 6.231, 4.746], [5.819, 2.063, 10.871], [0.089, 1.254, 2.778], [9.699, 1.99, 9.432], [2.718, 0.937, 7.891], [5.714, 3.043, 5.867], [10.597, 6.415, 6.943], [7.368, 0.885, 2.428], [8.17, 9.055, 9.521]]}}, "structure_relaxed_by_dft": {"cubic_cell_side_angstrom": 11.12, "positions_angstrom": {"Al": [[4.499, 6.309, 7.548], [5.63, 9.514, 3.468], [2.292, 6.756, 5.266], [2.109, 5.871, 1.915], [4.577, 4.406, 9.298], [10.861, 8.421, 1.018], [2.519, 8.891, 2.785], [7.822, 4.922, 9.421]], "N": [[1.599, 5.278, 6.256], [4.252, 8.484, 10.527], [7.187, 3.492, 1.373], [2.754, 9.956, 4.344], [2.466, 1.605, 3.591], [0.52, 8.971, 10.63], [3.627, 7.353, 6.34], [5.685, 9.269, 5.312], [9.305, 4.533, 5.295], [10.67, 8.574, 8.116], [4.67, 8.446, 2.274], [5.382, 10.578, 0.245], [3.553, 3.993, 4.746], [9.674, 4.33, 2.393], [8.616, 0.356, 4.463], [0.639, 8.568, 2.556], [6.621, 0.434, 6.579], [10.471, 6.586, 0.806], [5.219, 0.202, 3.792], [2.733, 10.827, 10.143], [9.217, 4.315, 10.661], [4.27, 4.48, 7.459], [0.608, 3.483, 4.425], [10.707, 3.4, 7.368], [0.095, 0.125, 8.958], [10.628, 6.24, 3.647], [0.929, 8.043, 5.274], [2.225, 4.05, 2.106], [9.499, 10.612, 6.683], [2.84, 6.856, 3.314]], "O": [[3.732, 3.805, 10.713], [6.084, 6.951, 6.876], [8.297, 6.916, 2.359], [6.771, 8.178, 0.517], [1.227, 10.334, 6.782], [2.82, 10.289, 1.748], [5.055, 10.406, 8.578], [7.246, 9.4, 2.758], [4.024, 0.599, 5.869], [4.241, 6.194, 9.338], [2.593, 6.522, 0.385], [9.171, 9.074, 0.962], [5.42, 6.939, 4.332], [5.268, 5.675, 2.078], [9.565, 8.645, 4.453], [11.091, 6.331, 9.444], [5.153, 1.845, 8.478], [2.14, 7.618, 9.049], [6.511, 4.195, 3.92], [8.387, 2.217, 6.646], [3.176, 1.72, 0.782], [6.263, 4.279, 9.67], [9.327, 1.934, 1.007], [2.121, 2.887, 6.732], [4.783, 3.152, 1.967], [7.447, 0.53, 9.188], [0.878, 0.4, 0.496], [8.271, 4.556, 7.749], [8.526, 6.573, 9.736], [0.113, 10.573, 4.542]], "Si": [[4.33, 10.132, 10.059], [2.36, 3.289, 3.763], [0.935, 10.562, 10.226], [9.878, 5.904, 10.488], [3.39, 3.301, 1.111], [8.297, 0.665, 6.124], [9.734, 6.025, 2.19], [4.543, 6.844, 2.955], [9.67, 10.237, 4.951], [0.758, 3.697, 6.222], [8.835, 3.501, 1.092], [3.046, 4.266, 6.318], [5.453, 10.916, 5.505], [3.461, 0.421, 4.175], [10.889, 10.189, 7.667], [10.377, 4.49, 4.009], [9.192, 3.667, 6.718], [11.031, 7.893, 3.926], [6.029, 4.179, 2.382], [0.547, 7.911, 9.303], [7.9, 8.384, 1.69], [5.134, 7.776, 5.771], [2.557, 0.27, 0.668], [6.122, 0.569, 8.249], [3.238, 7.194, 10.186], [5.273, 8.919, 0.714], [1.39, 9.703, 5.27]], "Sr": [[7.636, 6.213, 4.762], [5.823, 2.073, 10.872], [0.063, 1.259, 2.78], [9.69, 1.994, 9.434], [2.717, 0.941, 7.89], [5.726, 3.045, 5.883], [10.589, 6.4, 6.945], [7.342, 0.897, 2.423], [8.255, 9.11, 9.56]]}}, "run_times": ["melt and quench on the learned potential PET-MAD-S 1.6 (with VASP's single points, to correct its pressure), 6 runs (97 to 104 atoms): 7,585 to 8,582 s each on 4 vCPUs (AMD EPYC).", "r²SCAN+rVV10 relaxation in VASP, 6 runs (97 to 104 atoms): 243 to 421 s each on 16 vCPUs (AMD EPYC, Intel Xeon).", "r²SCAN response to a field in VASP, 4 runs (97 to 104 atoms): 1,049 to 1,570 s each on 16 vCPUs (AMD EPYC, Intel Xeon).", "r²SCAN+rVV10 force constants in VASP, 4 runs (97 to 104 atoms): 367 to 631 s each on 16 vCPUs (AMD EPYC, Intel Xeon).", "r²SCAN+rVV10 elastic constants in VASP, 6 runs (97 to 104 atoms): 564 to 1,156 s each on 16 vCPUs (AMD EPYC, Intel Xeon).", "HSE06 levels in VASP, 4 runs (97 to 104 atoms): 168 to 222 s each on 16 vCPUs (AMD EPYC).", "r²SCAN optical spectrum in VASP, 4 runs (97 to 104 atoms): 335 to 872 s each on 16 vCPUs (AMD EPYC, Intel Xeon)."]}